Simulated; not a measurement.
{"formula": "Ca3UO6", "space_group": "R-3", "property": "Seebeck coefficient against doping and temperature", "of": {"carriers": "holes"}, "method": {"name": "Boltzmann equation at a constant relaxation time, on HSE06's bands with spin–orbit coupling, as our own script fitted them to its levels and r²SCAN's", "program": "The DFT code and BoltzTraP2 26.3.1", "known_error": "In our only tests with gaps over 1 eV in r²SCAN, on three oxides and TiCoSb, whose gaps reach 2.2 eV, it fell short of all 14 measured coefficients, typically by a third."}, "notes": ["BoltzTraP2 interpolated the bands from 29 k-points that symmetry leaves distinct, and misses further points near the edges by about 1 meV.", "Each mass is that of one parabolic band with as many holes and the same conductivity or Seebeck coefficient.", "The values without an axis are for grains of all orientations side by side.", "While one sign of carrier conducts, the coefficient depends on how the relaxation time changes with energy, and not on its length. The second set of values has scattering in proportion to the density of states, which in doped crystals missed measurements by more, nearly always falling short, and sometimes had the wrong sign.", "The highest power factor is sought among the dopings of 10¹⁷ to 10²¹ per cm³ that give the coefficient the carriers' own sign, and leave the Fermi level within 0.5 eV of the gap.", "Doping only moves the Fermi level in the static crystal's bands, which is crude at 10²¹ per cm³. Phonon drag and polarons are left out, and whether the crystal can be so doped or so heated isn't calculated.", "The remaining notes are on the crystal's structure and ground state.", "Where empty 5f levels set the gap, that in r²SCAN can be far narrower than a hybrid functional's, and we haven't tested it against measurement.", "With spin–orbit coupling a gap in r²SCAN is usually too narrow, so it needn't be nearer the real one than the gap without."], "values": {"net_doping_per_cm3": [1e+18, 1e+19, 1e+20, 1e+21], "seebeck_coefficient_microvolt_per_K": {"300 K": [629, 432, 240, 91], "600 K": [730, 532, 336, 152], "900 K": [776, 577, 379, 185]}, "seebeck_coefficient_with_scattering_by_density_of_states_microvolt_per_K": {"300 K": [563, 365, 175, 11], "600 K": [659, 461, 264, 79], "900 K": [717, 518, 320, 128]}, "seebeck_coefficient_by_axis_microvolt_per_K": {"a": {"300 K": [629, 431, 239, 87], "600 K": [726, 528, 332, 147], "900 K": [771, 573, 375, 180]}, "c": {"300 K": [631, 433, 242, 104], "600 K": [744, 546, 350, 169], "900 K": [790, 591, 394, 199]}}, "conductivity_over_relaxation_time_1e18_per_ohm_m_s": {"300 K": [0.0088, 0.087, 0.85, 6.1], "600 K": [0.0052, 0.052, 0.51, 4.1], "900 K": [0.0034, 0.034, 0.33, 2.8]}, "conductivity_over_relaxation_time_by_axis_1e18_per_ohm_m_s": {"a": {"300 K": [0.01, 0.1, 1.0, 7.2], "600 K": [0.0061, 0.061, 0.59, 4.7], "900 K": [0.0038, 0.038, 0.37, 3.2]}, "c": {"300 K": [0.0056, 0.056, 0.54, 4.0], "600 K": [0.0036, 0.036, 0.35, 2.9], "900 K": [0.0025, 0.025, 0.24, 2.1]}}, "fermi_level_below_the_valence_band_top_eV": {"300 K": [-0.13, -0.07, 0.0, 0.09], "600 K": [-0.33, -0.21, -0.09, 0.05], "900 K": [-0.56, -0.38, -0.2, -0.01]}, "conductivity_mass_in_electron_masses": {"300 K": [3.2, 3.2, 3.3, 4.6], "600 K": [5.4, 5.4, 5.5, 6.9], "900 K": [8.4, 8.4, 8.5, 9.9]}, "seebeck_mass_in_electron_masses": {"300 K": [2.9, 2.9, 2.9, 3.2], "600 K": [3.1, 3.1, 3.1, 3.1], "900 K": [3.0, 3.0, 3.0, 2.8]}, "highest_power_factor_over_relaxation_time_1e10_W_per_m_K2_s": {"300 K": 5.9, "600 K": 9.7, "900 K": 9.7}, "doping_at_that_power_factor_per_cm3": {"300 K": 3e+20, "600 K": 7e+20, "900 K": 9e+20}, "seebeck_coefficient_at_that_power_factor_microvolt_per_K": {"300 K": 150, "600 K": 181, "900 K": 194}, "gap_of_these_bands_eV": 3.8}, "structure": {"cell": {"a": 9.623, "c": 11.394}, "sites": [["Ca", "18f", 0.0385, 0.2673, 0.2109], ["U", "3a", 0, 0, 0], ["U", "3b", 0, 0, 0.5], ["O", "18f", 0.0261, 0.181, 0.8862], ["O", "18f", 0.0296, 0.1994, 0.4057]], "relaxed_in": "r²SCAN", "starting_structure": "a calculated one from the Materials Project"}, "ground_state": {"method": "r²SCAN", "program": "dft", "energy_above_hull_meV_per_atom": 0, "magnetic_order": "none"}, "notes_on_the_results": {"notes": ["The bands are r²SCAN's, corrected by a fit to HSE06's own levels at 34 k-points. Near the edges the fit misses a point that is left out of it by about 2 meV, on average.", "The bands have a gap of 3.80 eV, against a gap of 2.16 eV in r²SCAN with spin–orbit coupling. HSE06 places f bands only roughly, so these results would be unreliable if the narrow f bands of U lay near a band edge, which this calculation doesn't tell.", "Within 0.3 eV of their top, the valence bands have maxima at Γ (one valley) and at Γ (one valley, 0.12 eV lower)."]}, "run_times": {"this_property": ["r²SCAN+SOC single point with band energies, 3 runs (20 atoms, 32 k-points): from 12 s (bands at 6 k-points) to 26 s (bands at 31 k-points) on 16 vCPUs, summing to 58 s.", "Gaussian-process model of a hybrid's correction to the bands, 3 runs: 1 s each on 4 vCPUs (Intel Xeon), summing to 3 s.", "HSE06+SOC single point with band energies, 5 runs (20 atoms, 3×3×3 k-mesh, light settings): from 2.3 min (bands at 5 k-points) to 4.3 min (bands at 6 k-points) on 32 vCPUs (AMD EPYC), summing to 17 min.", "BoltzTraP2, band interpolation and Boltzmann transport (20 atoms, 18 bands, 29 irreducible k-points): 5 s on 4 vCPUs (Intel Xeon).", "BoltzTraP2, band interpolation and search for valleys (20 atoms, 18 bands, 29 irreducible k-points): 2 s on 4 vCPUs (Intel Xeon).", "Together these used 9.4 vCPU-hours."]}}